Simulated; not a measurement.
{"formula": "Cu2TiF8", "space_group": "C2/m", "property": "orbital make-up of the electronic states", "method": {"name": "r²SCAN+U (U = 3 eV on Cu and 1.4 eV on Ti), with Löwdin's projections of the states", "program": "our DFT code", "known_error": "In our tests on eleven compounds of Cr to Ni, VASP's U, which acts on other orbitals than our DFT code's, gave the d states 1 to 9 points more of the valence edge, in one made the lowest empty state another band's, and moved the d states' centre up by up to 0.4 eV and the anion's p down by up to 0.6 in the five where those were compared, while another choice of orbitals often changes a share by 10 to 60% of itself."}, "notes": ["Our DFT code projects the states on free atoms' orbitals, made orthogonal by Löwdin's method, and our own script averages over energy, so counts and shares are approximate.", "A shell's centre is the mean energy of the middle 80% of its filled states, over all its element's atoms, and its marks are the means around their 10% and 90% points. Its count includes its share of the bonds, so a formally empty shell has one too.", "What a shell has below the lowest energy that is counted, as in the 2s bands of N, O and F, is left out, so its count can be short.", "Energies are from the valence-band top, and states are counted down to −12 eV. A shell may have gaps between its marks, so its centre is a mean and needn't be a level. Weight in a distant band can pull a mark far out, and the centre too.", "The U lowers the filled states of the shell that it acts on and raises the empty ones, so these figures depend on its size.", "The shares of the highest filled and the lowest empty state are means over any states that are degenerate with them. Those within 0.3 eV can differ, since a flatter band nearby can outweigh that state.", "The rest of the states lies in shells that aren't named, such as most elements' outer s, or in no orbital, as between the atoms. Most metals' empty p shells aren't projected on, so their neighbours' counts and shares take in part of that weight.", "The remaining notes are on the crystal's structure and ground state.", "In our tests on five chlorides and bromides, the gap in r²SCAN with a U was up to 1.5 eV too narrow. We have tested no fluoride, whose gap may be several eV too narrow.", "r²SCAN+U can choose the wrong magnetic order, or give one to a crystal that really has none."], "caution": "The crystal's structure or ground state is in some doubt; see the notes after the results.", "values": {"filled_shells": {"Cu 3d": {"electrons_per_atom": 9.1, "centre_eV": -2.98, "lower_mark_eV": -5.3, "upper_mark_eV": -1.0}, "Ti 3d": {"electrons_per_atom": 1.7, "centre_eV": -4.46, "lower_mark_eV": -5.9, "upper_mark_eV": -2.5}, "F 2p": {"electrons_per_atom": 5.6, "centre_eV": -3.23, "lower_mark_eV": -5.2, "upper_mark_eV": -1.4}}, "shares_within_0.3_eV_of_the_valence_band_top_percent": {"Cu 3d": 55, "F 2p": 42, "Ti 3d": 1, "the rest": 2}, "shares_within_0.3_eV_of_the_conduction_band_bottom_percent": {"Cu 3d": 73, "F 2p": 14, "Ti 3d": 8, "the rest": 4}, "shares_of_the_highest_filled_state_percent": {"Cu 3d": 53, "F 2p": 44, "Ti 3d": 1, "the rest": 2}, "shares_of_the_lowest_empty_state_percent": {"Cu 3d": 78, "F 2p": 12, "Ti 3d": 4, "the rest": 6}}, "structure": {"cell": {"a": 8.743, "b": 6.707, "c": 4.447, "beta": 92.38}, "sites": [["Cu", "4i", 0.3816, 0, 0.7397], ["Ti", "2a", 0, 0, 0], ["F", "4i", 0.1656, 0, 0.7385], ["F", "4i", 0.4057, 0, 0.2523], ["F", "8j", 0.1037, 0.1979, 0.2227]], "relaxed_in": "r²SCAN+U (U = 3 eV on Cu and 1.4 eV on Ti)", "starting_structure": "a calculated one from the Alexandria database"}, "ground_state": {"method": "r²SCAN+U", "program": "our DFT code", "energy_above_hull_meV_per_atom": 45, "magnetic_order": "antiferromagnetic", "kind_of_order_is_decided_in_this_method": false}, "notes_on_the_results": {"notes": ["The remaining notes are on the crystal's structure and ground state.", "The magnetic order is undecided, since the lowest states are too close to rank with confidence.", "The gap depends on the order: in r²SCAN+U and on the same k-points, another state, with a net moment of 2.0 μB per formula unit, has a gap that is 0.27 eV narrower.", "The electrons with a U may settle in several states, and this is the lowest that a search found in this cell."]}, "run_times": {"this_property": ["Our DFT code, r²SCAN+U single point with density of states (22 atoms, 90 k-points, 858-point k-mesh for the density of states, spin-polarised): 2.3 min on 16 vCPUs (AMD EPYC)."]}}